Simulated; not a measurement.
{"step": "SiCl3F* → SiCl2F* + Cl*", "face": "tetragonal WSi₂(112)", "about": "Part of a network of reactions for the thermal atomic layer deposition of WSi2 on itself. The slab was cut from the crystal at rev-vdW-DF2's lattice (a = 3.226, c = 7.858 Å), and is 8.4 Å thick, with its lowest 57% of atoms held and Si outermost. In rev-vdW-DF2 it had the lowest surface energy of 19 endings of 9 low-index faces that aren't polar, each in its smallest cell, at chemical potentials midway between those of the film's equilibria with its two neighbouring solids. In rev-vdW-DF2's tests of this slab with Cl, CO and an adatom, a finer k-mesh than the energies' moved an energy of adsorption by up to 0.005 eV (0.3%), a wider cell (where the site was the same) by 0.04 eV (2.4%), and more held layers by 0.09 eV (5.5%), where the percentages are of those energies' mean size. Its outer atoms shift off their symmetric places, in patterns that lie within 0.02 eV a cell of one another. The film is taken to be this form of the crystal, though it may grow in another, or be amorphous.", "method": "Plane-wave PAW DFT in our DFT code. rev-vdW-DF2 made the structures and vibrations, from starts that learned potentials proposed, and r²SCAN+rVV10, optB88-vdW and RPBE are single points on those structures. optB88-vdW is close kin to rev-vdW-DF2, so their agreement shows little, and RPBE has no dispersion, so it binds large fragments too weakly. A star marks what is adsorbed. Each fragment is alone in its cell on a clean face, where a film that grows is crowded and rough. Energies are electronic, with no zero-point energy unless they say so. The slab is W24Si60, with its lowest 48 atoms held, in a cell of 1.24 nm² by 27.5 Å, with a dipole correction. Its k-mesh is 2×2 shifted for structures and 3×3 for energies, which are extrapolated from a Gaussian smearing of 0.2 eV. Each energy had a search for lower electronic states. rev-vdW-DF2's also tested for a magnet, and the other methods have spin only where it found one. Wavenumbers are with the slab held still, so by the reduced mass the stretch of a bond to one of its atoms is too low, by up to about half where that atom is much the lighter. Reactants and products are each at their lowest found, and apart, from runs that aren't among those timed here. For a metal complex that any cycle doses, a whole silane, H2, O2, O3 and N2O, that is only among the forms in which it lands from the gas. Free molecules and solids were relaxed in rev-vdW-DF2 too, in cells and meshes of their own, and each method has one cutoff for them and the slab. Atoms count as bonded within 1.22 times the sum of their covalent radii plus 0.1 Å, and hollows of different stacking aren't told apart.", "search": "The learned potential PET-MAD began 18 scans and 40 guesses with the bonds half made, and refined the lowest, which it also tried at 24 other places. Another learned potential climbed from 32 copies of the lowest tops. DFT tried 3 of the lowest paths, and a lower one may exist. Moves between sites and conformers are taken to be faster than the step. One calculator jumped between all these structures, which is the likely cause of any warning on its trajectory's energy.", "known_errors": ["Against 15 barriers of small molecules on Ru, Rh, Ir and NiAl, derived from measurements (three are those of functionals that match molecular beams, one of them RPBE), the mean absolute error was 0.41 eV (46% of the mean size) in rev-vdW-DF2, 0.50 (55%) in r²SCAN+rVV10, 0.35 (39%) in optB88-vdW and 0.16 (18%) in RPBE. On average rev-vdW-DF2 put the 7 from the gas 0.56 eV (77%) too low, the 5 splittings on the surface 0.29 eV (31%) too low and the 3 recombinations 0.28 eV (22%) too high. In rev-vdW-DF2, 29 differences between them of over 0.2 eV (0.87 on average) were 58% off, and 86% had the right sign. So rev-vdW-DF2 missed our pass mark (0.2 eV and 25%, with differences under 50% off and 85% right in sign). RPBE met it. Trends between faces are barely tested. No measured case had a halogen, a precursor or a large ligand, or was on Mo or a silicide.", "A random 162 steps were searched again on PET-MAD alone, about three times as hard and from another seed. In rev-vdW-DF2 its top was over 0.1 eV lower (about 14% of a typical barrier) in 24, and that much higher in 11. Only 10 of the lower ones were converged saddles that lead to the products, and those were at most 0.5 eV lower.", "As a test of the program alone, VASP made r²SCAN+rVV10 single points on the same structures for 1099 steps of smaller fragments without spin. Its barriers differed from our DFT code's by a mean 0.004 eV (0.6% of their mean size), and by at most 0.03."], "outcome": "The top is a saddle that was converged on DFT's forces, with a negative curvature along its mode. DFT relaxations from its two sides gave the structures before and after it. Those could stop at 0.05 eV/Å, so either may be a shelf and no true minimum. It's the highest point of a path of several stages, not all of which DFT followed. The saddle's mode hardly changes the reacting Si–Cl distance, so it's mainly another motion, such as a turn, a slide or an approach to the slab.", "top_above_the_reactants_eV": {"rev-vdW-DF2": 0.33, "r²SCAN+rVV10": 0.43, "optB88-vdW": 0.33, "RPBE": 0.64, "range": "0.31 eV, 72% of their mean size (0.10 eV without RPBE)"}, "top_above_the_free_molecule_eV": {"rev-vdW-DF2": -0.07, "r²SCAN+rVV10": 0.02, "optB88-vdW": -0.17, "RPBE": 0.86, "range": "1.03 eV, 368% of their mean size (0.19 eV without RPBE)", "signs": "differ, but only by RPBE's"}, "reaction_energy_eV": {"rev-vdW-DF2": -1.4, "r²SCAN+rVV10": -1.51, "optB88-vdW": -1.39, "RPBE": -1.37, "range": "0.14 eV, 10% of their mean size (0.12 eV without RPBE)", "signs": "agree"}, "rates": {"about": "By transition-state theory, at kT/h over the highest in free energy of the top and the two sides, with no tunnelling, diffusion or count of equivalent paths. Where two fragments meet, a constant is per site, and is to be multiplied by both coverages. The adsorbate's atoms vibrate harmonically on a rigid slab, with imaginary modes and those under 50 cm⁻¹ raised to that, which understates the entropy of what is loosely bound.", "°C": [200, 300, 400], "forward": {"rev-vdW-DF2_zero_point_change_to_the_top_eV": -0.03, "rev-vdW-DF2_prefactor_over_the_top_at_300_°C_per_s": "8.8e+11", "log10_rate_constant_per_s": {"rev-vdW-DF2": [8.7, 9.3, 9.7], "r²SCAN+rVV10": [7.7, 8.5, 9.0], "optB88-vdW": [8.7, 9.3, 9.7], "RPBE": [5.4, 6.6, 7.4], "range": [3.3, 2.7, 2.3], "range_without_RPBE": [1.0, 0.8, 0.7]}}, "backward": {"rev-vdW-DF2_zero_point_change_to_the_top_eV": -0.01, "rev-vdW-DF2_prefactor_over_the_top_at_300_°C_per_s": "1.5e+12", "log10_rate_constant_per_s": {"rev-vdW-DF2": [-6.1, -2.9, -0.7], "r²SCAN+rVV10": [-8.4, -4.8, -2.2], "optB88-vdW": [-6.0, -2.9, -0.6], "RPBE": [-9.1, -5.3, -2.7], "range": [3.1, 2.4, 2.1], "range_without_RPBE": [2.4, 1.9, 1.6]}}, "from_the_gas": {"about": "Of an ideal gas that is trapped at every collision, and then either leaves or takes this step, on 15 sites a nm².", "collisions_per_site_and_s_at_10_Pa": [6500.0, 5900.0, 5500.0], "log10_chance_per_collision": {"rev-vdW-DF2": [-3.7, -3.7, -3.6], "r²SCAN+rVV10": [-4.6, -4.4, -4.2], "optB88-vdW": [-2.6, -2.8, -2.8], "RPBE": [-13.7, -11.9, -10.6], "range": [11.1, 9.1, 7.8], "range_without_RPBE": [2.0, 1.6, 1.4]}}}, "in_rev-vdW-DF2": {"apart": {"SiCl3F*": "no bond to the slab", "Cl*": "Cl to 1 Si", "SiCl2F*": "Si to 1 Si"}, "along_the_path": {"before": {"eV_against_the_top_on_the_structures_mesh": -0.01, "parting_Si2–Cl3_Å": 2.15, "bonded": "Si to 1 Si"}, "top": {"eV_against_the_top_on_the_structures_mesh": 0.0, "parting_Si2–Cl3_Å": 2.22, "bonded": "Si to 1 Si"}, "after": {"eV_against_the_top_on_the_structures_mesh": -0.9, "parting_Si2–Cl3_Å": 3.67, "bonded": "Si to 1 Si; Cl to 1 Si"}}, "at_the_top": {"bonds_to_the_slab_Å": {"Si2–Si(s)": [2.46]}, "own_bonds_Å": {"F1–Si2": 1.62, "Si2–Cl3": 2.22, "Si2–Cl4": 2.19, "Si2–Cl5": 2.1}, "bader_charge_e": -0.54, "bader_charges_e": {"F1": -0.84, "Si2": 2.45, "Cl3": -0.69, "Cl4": -0.71, "Cl5": -0.73}, "work_function_eV": {"clean": 4.63, "with_it": 5.89}, "largest_move_of_a_slab_atom_Å": 0.18, "wavenumbers_cm-1": "40i 12 32 33 86 101 133 137 214 261 303 315 389 487 815", "structure_Å": "F1 0.00 0.00 4.17; Si2 -0.20 -0.40 2.62; Cl3 -1.79 1.14 2.48; Cl4 1.96 -0.60 2.37; Cl5 -1.01 -2.32 2.84; Si(s) -0.28 -0.35 0.16"}}, "notes": ["SiCl3F* is taken as it lands from the gas, with no full bond from its Si to the slab. A form with one may be much lower, and may be the one in which it lands on another face.", "In RPBE the reactant lies above the free molecule at this structure, so that method's rates here mean little."], "run_times": ["a search for a fragment's poses with the learned potential PET-MAD (89 atoms): 477 s on 16 vCPUs (AMD EPYC).", "a search for a step's saddles with the learned potential PET-MAD (89 atoms): 2,235 s on 16 vCPUs (AMD EPYC).", "rev-vdW-DF2 search for a saddle and its ends in our DFT code, with the learned potential PET-MAD choosing the steps (89 atoms): 1,110 s on 16 vCPUs (AMD EPYC).", "rev-vdW-DF2 relaxation of a slab in our DFT code (84 atoms): 26 s on 16 vCPUs (AMD EPYC).", "rev-vdW-DF2 single point on a slab in our DFT code, with a search for lower electronic states, 3 runs (84 to 89 atoms): 15 to 319 s each on 16 vCPUs (AMD EPYC).", "r²SCAN+rVV10 single point on a slab in our DFT code, with a search for lower electronic states, 2 runs (84 to 89 atoms): 90 to 174 s each on 16 vCPUs (AMD EPYC).", "optB88-vdW single point on a slab in our DFT code, with a search for lower electronic states, 2 runs (84 to 89 atoms): 30 to 52 s each on 16 vCPUs (AMD EPYC).", "RPBE single point on a slab in our DFT code, with a search for lower electronic states, 2 runs (84 to 89 atoms): 39 to 51 s each on 16 vCPUs (AMD EPYC, Intel Xeon).", "searches for saddles and their ends with a learned potential, and not DFT (89 atoms): 21 s on one shared H100.", "rev-vdW-DF2 force constants of an adsorbate by finite differences in our DFT code (89 atoms): 489 s on 16 vCPUs (AMD EPYC)."]}